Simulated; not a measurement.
{"formula": "TlOsO4", "space_group": "I4_1/a", "property": "orbital make-up of the electronic states", "method": {"name": "r²SCAN, with Löwdin's projections of the states", "program": "our DFT code", "known_error": "In our tests on 61 crystals, our DFT code and VASP agreed within 0.05 eV on a centre and 1 point on a share nine times in ten, but another choice of orbitals often changes a share by 10 to 60% of itself, and typically moves a centre by 0.1 eV, or by 0.3 for an early metal's d and 0.7 for a metal's p."}, "notes": ["Our DFT code projects the states on free atoms' orbitals, made orthogonal by Löwdin's method, and our own script averages over energy, so counts and shares are approximate.", "A shell's centre is the mean energy of the middle 80% of its filled states, over all its element's atoms, and its marks are the means around their 10% and 90% points. Its count includes its share of the bonds, so a formally empty shell has one too.", "What a shell has below the lowest energy that is counted, as in the 2s bands of N, O and F, is left out, so its count can be short.", "Energies are from the Fermi level, and states are counted down to −12 eV, or −17 for Tl 6s. A shell may have gaps between its marks, so its centre is a mean and needn't be a level. Weight in a distant band can pull a mark far out, and the centre too.", "Densities of states are of both spins, and are converged to about 5%, except beside narrow peaks and in dips. Those at the Fermi level are averaged over about 0.1 eV, so beside a steep edge they take in its tail.", "The rest of the states lies in shells that aren't named, such as most elements' outer s, or in no orbital, as between the atoms. Most metals' empty p shells aren't projected on, so their neighbours' counts and shares take in part of that weight.", "These states are calculated without spin–orbit coupling, which would split Os 5d and Tl 6p.", "The remaining notes are on the crystal's structure and ground state.", "Without a U, r²SCAN can turn an insulating oxide or halide with moments into a metal.", "r²SCAN can give a metal moments that are too large, or that the real one lacks, and can choose the wrong order."], "caution": "The crystal's structure or ground state is in some doubt; see the notes after the results.", "values": {"filled_shells": {"Tl 6s": {"electrons_per_atom": 1.9, "centre_eV": -4.3, "lower_mark_eV": -7.4, "upper_mark_eV": -2.5}, "Tl 6p": {"electrons_per_atom": 0.5, "centre_eV": -5.89, "lower_mark_eV": -8.3, "upper_mark_eV": -1.8}, "Os 5d": {"electrons_per_atom": 4.9, "centre_eV": -7.57, "lower_mark_eV": -8.3, "upper_mark_eV": -3.6}, "O 2p": {"electrons_per_atom": 4.7, "centre_eV": -5.23, "lower_mark_eV": -8.0, "upper_mark_eV": -3.3}}, "states_at_the_fermi_level_per_eV_per_atom": 0.074, "mean_states_per_eV_per_atom_in_ranges_from_the_fermi_level": {"−1.5 to 0 eV": 0.11, "−0.3 to 0 eV": 0.11, "0 to 0.3 eV": 0.44, "0 to 1.5 eV": 0.33}, "shares_at_the_fermi_level_percent": {"O 2p": 50, "Os 5d": 40, "Tl 6p": 5, "Tl 6s": 2, "the rest": 3}, "states_at_the_fermi_level_per_eV_per_atom_of_its_element": {"Tl 6s": 0.007, "Tl 6p": 0.023, "Os 5d": 0.18, "O 2p": 0.055}}, "structure": {"origin_choice": 2, "cell": {"a": 5.859, "c": 12.629}, "sites": [["Tl", "4a", 0, 0.25, 0.125], ["Os", "4b", 0, 0.25, 0.625], ["O", "16f", 0.13, 0.0313, 0.6966]], "relaxed_in": "r²SCAN", "starting_structure": "a calculated one, made by putting other elements into a structure from the Materials Project or the Crystallography Open Database and relaxing it with the learned potential PET-OMat"}, "ground_state": {"method": "r²SCAN", "program": "our DFT code", "energy_above_hull_meV_per_atom": 30, "magnetic_order": "antiferromagnetic"}, "notes_on_the_results": {"notes": ["Within 1.5 eV of the Fermi level the density of states, per eV and atom and averaged over about 0.1 eV, is highest (0.69) at +0.80 eV. It stays above half of that from +0.12 to +0.93 eV. Unaveraged, it is under 0.002, as in a gap or a very light band, from about −2.27 to −0.57 eV.", "The remaining notes are on the crystal's structure and ground state.", "The Os ions lie on a symmetry axis and, by a rough count from the net moment, may have their d level partly filled, and no run started from a Jahn–Teller distortion that alternates from ion to ion. So r²SCAN could have missed a gap that needs such a distortion, or an order of the orbitals or charges."]}, "run_times": {"this_property": ["Our DFT code, r²SCAN single point with density of states (12 atoms, 7×7×7 k-mesh, 13×13×13 k-mesh for the density of states, spin-polarised): 1.7 min on 16 vCPUs (Intel Xeon)."]}}